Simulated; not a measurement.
{"formula": "SrPtGeO6", "space_group": "P-31c", "property": "magnetic ordering temperature, exchange couplings and magnons", "method": {"name": "r²SCAN fit to collinear orders' energies, with a classical Monte Carlo", "program": "The DFT code and UppASD 6.0.2", "known_error": "On insulators in our tests, it came within a quarter of the measured ordering temperature for 8 of 17, and was mostly too high."}, "notes": ["The couplings are from the energies of collinear orders, with the relaxed crystal held. 10 runs were made, in cells of up to 36 atoms. The k-meshes have 40 to 108 points.", "The Curie–Weiss temperature is much rougher than an ordering temperature, and can have the wrong sign where couplings compete.", "A coupling's neighbours are the number of such pairs that an atom of its first site has, on average.", "With the same couplings, quantum spins S would have mean-field and Curie–Weiss temperatures (S + 1)/S times as large as these classical ones.", "The values leave out spin–orbit coupling.", "The remaining notes are on the crystal's structure and ground state.", "With spin–orbit coupling a gap in r²SCAN is usually too narrow, so it needn't be nearer the real one than the gap without.", "The magnetic orders were compared without spin–orbit coupling, which is strong on Pt, and can change which is lowest.", "r²SCAN can choose the wrong magnetic order, or give one to a crystal that really has none."], "caution": "Some of these results are doubtful; see the notes after them.", "values": {"neel_temperature_K": 291, "mean_field_temperature_K": 526, "curie_weiss_temperature_K": 515, "model_keeps_the_order": true, "magnon_bandwidth_meV": 203, "fastest_magnon_speed_km_per_s": 8.1, "slowest_magnon_speed_km_per_s": 1.2, "mean_spins_with_what_they_induce_μB": {"Pt": 2.0}, "chief_couplings": [{"pair": "Pt–Pt", "distance_Å": 5.09, "neighbours": 6, "spins": "parallel", "J_meV": 22.4}, {"pair": "Pt–Pt", "distance_Å": 6.18, "neighbours": 6, "spins": "opposed", "J_meV": -0.24}]}, "structure": {"cell": {"a": 5.089, "c": 10.868}, "sites": [["Sr", "2b", 0, 0, 0], ["Pt", "2c", "1/3", "2/3", 0.25], ["Ge", "2d", "2/3", "1/3", 0.25], ["O", "12i", 0.0082, 0.3753, 0.6532]], "relaxed_in": "r²SCAN", "starting_structure": "a calculated one from the Alexandria database"}, "ground_state": {"method": "r²SCAN", "program": "dft", "energy_above_hull_meV_per_atom": 89, "magnetic_order": "antiferromagnetic"}, "notes_on_the_results": {"notes": ["They are fitted to E = −Σ J e·e over pairs of unit vectors, so a positive J favours parallel spins. There are 3 couplings, out to 8.0 Å, which take in those of longer bonds. Of the couplings, 1 is too small to tell from none, and taken as none. The fit misses the energies by 0.60 meV per spin, where those energies span 91 meV per spin.", "All of one atom's couplings add up to: Pt +136 meV. In such a sum each counts as positive where it favours this order. In the model, parallel spins lie 1.4 meV per spin above this order, with the structure held.", "In the model this order is stable against every small turn, so no spiral, canting or other order lies lower.", "In one direction its order has next to no stiffness, since its layers or chains are hardly coupled or since couplings cancel, and a lone layer or chain of such spins never quite orders. So the Monte Carlo's figure is only an estimate: the temperature at which the order spreads across the finite sample that was simulated, or across one of its layers. Whether and where the real crystal orders would depend on its anisotropy and on quantum fluctuations, which are left out.", "The magnons are from linear spin-wave theory without anisotropy. The highest magnons lie above this calculation's gap of about 0.20 eV, though the theory assumes that they lie far below the electrons' own excitations. So their bandwidth may be far too high.", "The remaining notes are on the crystal's structure and ground state.", "Without a U, the gap in r²SCAN of a compound with moments on an open d shell can be several times too narrow.", "By the formula's charges, its Pt has four 5d electrons, and in an octahedron spin–orbit coupling usually leaves such an ion with no moment (J = 0). So the real crystal may well have no moments on Pt, and no order of them. In our tests K₂OsBr₆ and Ba₂YIrO₆ kept their moments even with the coupling, though both are really non-magnetic (Warzanowski et al., doi:10.1103/PhysRevB.108.125120, 2023; and Hammerath et al., arXiv:1707.06027, 2017)."]}, "run_times": {"this_property": ["r²SCAN single point, 2 runs (18 atoms, 108 k-points, spin-polarised): 18 to 31 s each on 4 vCPUs (AMD EPYC).", "r²SCAN single point, 8 runs (36 atoms, spin-polarised): from 12 s (48 k-points) to 36 s (54 k-points) on 16 vCPUs (AMD EPYC), summing to 2.9 min.", "UppASD, classical Heisenberg Monte Carlo temperature scan with the model's ground state and spin waves (2 spins and 12 couplings per cell, supercells of some thousands of spins): 29 s on 16 vCPUs (AMD EPYC).", "Together these used 57 vCPU-minutes."]}}